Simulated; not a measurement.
{"formula": "CsKCl2", "space_group": "R-3m", "property": "orbital make-up of the electronic states", "method": {"name": "r²SCAN+rVV10, with Löwdin's projections of the states", "program": "our DFT code", "known_error": "In our tests on 61 crystals, our DFT code and VASP agreed within 0.05 eV on a centre and 1 point on a share nine times in ten, but another choice of orbitals often changes a share by 10 to 60% of itself, and typically moves a centre by 0.1 eV, or by 0.3 for an early metal's d and 0.7 for a metal's p."}, "notes": ["Our DFT code projects the states on free atoms' orbitals, made orthogonal by Löwdin's method, and our own script averages over energy, so counts and shares are approximate.", "A shell's centre is the mean energy of the middle 80% of its filled states, over all its element's atoms, and its marks are the means around their 10% and 90% points. Its count includes its share of the bonds, so a formally empty shell has one too.", "Energies are from the valence-band top, and states are counted down to −17 eV. A shell may have gaps between its marks, so its centre is a mean and needn't be a level. Weight in a distant band can pull a mark far out, and the centre too.", "The shares of the highest filled and the lowest empty state are means over any states that are degenerate with them. Those within 0.3 eV can differ, since a flatter band nearby can outweigh that state.", "The empty d shell of Cs isn't projected on, so the other atoms' shares take in part of that weight.", "These states are calculated without spin–orbit coupling, which would split Cs 5p.", "The remaining notes are on the crystal's structure and ground state.", "The gap of a halide in r²SCAN+rVV10 is typically 25 to 35% too narrow, by our tests."], "caution": "Some of these results are doubtful; see the notes after them.", "values": {"filled_shells": {"Cs 5p": {"electrons_per_atom": 6.0, "centre_eV": -5.91, "lower_mark_eV": -6.1, "upper_mark_eV": -5.7}, "K 3p": {"electrons_per_atom": 6.0, "centre_eV": -10.84, "lower_mark_eV": -10.9, "upper_mark_eV": -10.8}, "Cl 3p": {"electrons_per_atom": 5.8, "centre_eV": -0.36, "lower_mark_eV": -0.7, "upper_mark_eV": -0.1}}, "shares_within_0.3_eV_of_the_valence_band_top_percent": {"Cl 3p": 97, "the rest": 3}, "shares_within_0.3_eV_of_the_conduction_band_bottom_percent": {"Cl 3p": 2, "the rest": 98}, "shares_of_the_highest_filled_state_percent": {"Cl 3p": 97, "the rest": 3}, "shares_of_the_lowest_empty_state_percent": {"the rest": 100}}, "structure": {"cell": {"a": 4.603, "c": 23.19}, "sites": [["Cs", "3a", 0, 0, 0], ["K", "3b", 0, 0, 0.5], ["Cl", "6c", 0, 0, 0.2402]], "relaxed_in": "r²SCAN+rVV10", "starting_structure": "a calculated one from the Alexandria database"}, "ground_state": {"method": "r²SCAN+rVV10", "program": "our DFT code", "energy_above_hull_meV_per_atom": 31, "magnetic_order": "none"}, "notes_on_the_results": {"notes": ["The highest energy at which Cs 5p holds most of the states is −5.72 eV, and the next band begins 4.75 eV above that. The highest energy at which K 3p holds most of the states is −10.72 eV, and the next band begins 4.50 eV above that.", "The rest of the states lies in shells that aren't named, such as most elements' outer s, or in no orbital, as between the atoms. At the conduction-band bottom it is so large that the named shells are a poor description. Most metals' empty p shells aren't projected on, so their neighbours' counts and shares take in part of that weight."]}, "run_times": {"this_property": ["Our DFT code, r²SCAN+rVV10 single point with density of states (4 atoms, 7×7×7 k-mesh, 14×14×14 k-mesh for the density of states): 5 s on 16 vCPUs (AMD EPYC)."]}}